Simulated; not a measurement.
{"formula": "Zr2Co12Si7", "space_group": "P-6", "property": "relaxed structure and formation energy", "method": {"name": "r²SCAN", "program": "dft", "known_error": "On magnetic metals in our tests, it missed measured formation enthalpies by 0.08 eV per atom and volumes by 2% on average. Its competing phases and elements may have used any of our builds. Put on one zero, their energies agreed within 0.13 meV per atom in nine of ten, but about one magnetic run in fifty ended in another state."}, "notes": ["A learned potential took the relaxation's first steps, and DFT finished it. No distortion of lower symmetry was looked for, except any that an order of spins or orbitals brings, so the crystal may be unstable against one.", "The hull is built from a list of measured and predicted phases of these elements, in the same method. Most of those were relaxed by a learned potential and then loosely by DFT, which in a few left the potential's cell as it was.", "In our tests the cohesive energies of 22 transition metals missed by 0.4 eV per atom on average, and a compound carries its elements' errors in proportion.", "The states at the Fermi level are averaged over about 0.1 eV.", "A label such as Zr1 counts that element's sites, in the structure's order.", "The formation energy is relative to ω-Zr (lower in r²SCAN than its usual form), ferromagnetic fcc Co (lower in r²SCAN than its usual form) and diamond Si.", "Our list of phases has no other structure of this formula, so none was compared.", "r²SCAN puts the magnetic metals Cr, Fe and Co too low in energy beside many of their compounds, so one that has been made can seem unstable, most of all where that element is among its competing phases. In our tests, the formation energies of CoSb, Co₂P, Zr₂Co, HfCo₂, FeGe, FeSi and Cr₃Si lay about 0.1 to 0.2 eV per atom above measured ones, but those of Pt's alloys with Cr or Fe (CrPt₃, FePt, FePt₃ and Fe₃Pt) lay about as far below.", "r²SCAN can give a metal moments that are too large, or that the real one lacks, and can choose the wrong order."], "caution": "Some of these results are doubtful; see the notes after them.", "values": {"formation_energy_eV_per_atom": -0.491, "energy_above_hull_meV_per_atom": 9, "cohesive_energy_eV_per_atom": 5.29, "band_gap_eV": 0.0, "states_at_fermi_level_per_eV_per_atom": 0.58, "unenhanced_sommerfeld_coefficient_mJ_per_K2_per_mol_of_atoms": 1.36, "density_g_per_cm3": 7.2, "volume_Å3_per_atom": 11.93, "magnetic_order": "antiferromagnetic", "kind_of_order_is_decided_in_this_method": false, "net_moment_μB_per_formula_unit": 0.0, "dimensions_of_bonding": 3, "is_polar": false, "nearest_neighbours_Å": {"Co–Si": 2.18, "Zr–Si": 2.83}, "neighbours": {"Zr1": "6 Si at 2.83 Å, 12 Co (6 at 2.96, 3 at 3.00 and 3 at 3.14 Å) and 2 Zr at 3.60 Å", "Zr2": "6 Si at 2.83 Å, 9 Co (6 at 2.92 and 3 at 3.09 Å) and 2 Zr at 3.60 Å [3 more Co at 3.51 Å]", "Co1 and Co3": "4 Si at 2.23 to 2.29 Å, 5 Co at 2.44 to 2.84 Å and 3 Zr at 2.92 to 3.14 Å", "Co2": "4 Si (1 at 2.18, 1 at 2.21 and 2 at 2.25 Å), 7 Co at 2.44 to 2.68 Å and 1 Zr at 3.00 Å [distorted cuboctahedron]", "Co4": "5 Si (1 at 2.33, 2 at 2.45 and 2 at 2.48 Å) and 9 Co at 2.59 to 2.88 Å", "Si1": "9 Co (3 at 2.18 and 6 at 2.45 Å) [tricapped trigonal prism]", "Si2": "7 Co at 2.21 to 2.48 Å and 2 Zr at 2.83 Å", "Si3": "7 Co at 2.24 to 2.33 Å and 2 Zr at 2.83 Å"}, "shortest_distances_of_other_pairs_Å": {"Si–Si": 3.23}, "lowest_mixture_of_other_formulas": [{"formula": "ZrCo6Si4", "space_group": "P-6m2", "share_of_atoms": 0.863, "formation_energy_eV_per_atom": -0.523, "structure_is_by_analogy": true}, {"formula": "Zr6Co16Si7", "space_group": "Fm-3m", "share_of_atoms": 0.081, "formation_energy_eV_per_atom": -0.599, "structure_is_from": "the Materials Project"}, {"formula": "Co", "share_of_atoms": 0.056}], "energy_above_that_mixture_meV_per_atom": 9}, "structure": {"cell": {"a": 8.957, "c": 3.605}, "sites": [["Zr", "1a", 0, 0, 0], ["Zr", "1d", "1/3", "2/3", 0.5], ["Co", "3j", 0.1018, 0.39, 0], ["Co", "3j", 0.3864, 0.2066, 0], ["Co", "3k", 0.0482, 0.7656, 0.5], ["Co", "3k", 0.5516, 0.1193, 0.5], ["Si", "1e", "2/3", "1/3", 0], ["Si", "3j", 0.0712, 0.6218, 0], ["Si", "3k", 0.2614, 0.0409, 0.5]], "relaxed_in": "r²SCAN", "before_relaxation": {"source": "a calculated one from the Alexandria database", "space_group": "P-6", "cell": {"a": 9.049, "c": 3.589}, "sites": [["Zr", "1a", 0, 0, 0], ["Zr", "1d", "1/3", "2/3", 0.5], ["Co", "3j", 0.1052, 0.3927, 0], ["Co", "3j", 0.3875, 0.2058, 0], ["Co", "3k", 0.0468, 0.7679, 0.5], ["Co", "3k", 0.5399, 0.0994, 0.5], ["Si", "1e", "2/3", "1/3", 0], ["Si", "3j", 0.0691, 0.6204, 0], ["Si", "3k", 0.2612, 0.0399, 0.5]]}}, "notes_on_the_results": {"notes": ["The relaxed crystal is itself among the listed phases, one from Alexandria.", "The magnetic order is undecided, since the lowest states are too close to rank with confidence."]}, "run_times": {"relaxation_and_ground_state": ["The learned potential PET-OMat, first guess at the structure, which DFT may not use (21 atoms): 9 s on 4 vCPUs (AMD EPYC).", "r²SCAN single point, 2 runs (21 atoms): 20 s (160 k-points, light settings) and 37 s (63 k-points, spin-polarised) on 4 vCPUs (AMD EPYC).", "r²SCAN single point, 17 runs (spin-polarised): from 14 s (21 atoms, 160 k-points, light settings) to 2.9 min (42 atoms, 80 k-points, light settings) on 16 vCPUs, summing to 23 min.", "r²SCAN relaxation, 2 runs (spin-polarised): 42 s (21 atoms, 275 k-points, 6 steps) and 82 s (42 atoms, 84 k-points, 4 steps) on 16 vCPUs (AMD EPYC).", "r²SCAN single point with band energies (42 atoms, 252 k-points, bands at 148 k-points, spin-polarised): 4.5 min on 16 vCPUs (AMD EPYC).", "Together these used 7.8 vCPU-hours."]}}